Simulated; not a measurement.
{"formula": "Rb2LiInBi2", "space_group": "Ibam", "property": "relaxed structure and formation energy", "method": {"name": "r²SCAN+rVV10", "program": "dft"}, "notes": ["A learned potential took the relaxation's first steps, and DFT finished it. No distortion of lower symmetry was looked for, except any that an order of spins or orbitals brings, so the crystal may be unstable against one.", "The hull is built from a list of measured and predicted phases of these elements, in the same method. Most of those were relaxed by a learned potential and then loosely by DFT, which in a few left the potential's cell as it was.", "Without spin–orbit coupling, which lowers free atoms of Tl, Pb, Bi and Po, the cohesive energy is too high.", "The formation energy is relative to bcc Rb, bcc Li, fcc In and rhombohedral Bi.", "Our list of phases has no other structure of this formula, so none was compared.", "Without spin–orbit coupling, the gap in r²SCAN+rVV10 of a compound of Pb, Bi or Po can be far wider than the real one, as it is in PbTe and Bi₂Te₃.", "With spin–orbit coupling a gap in r²SCAN+rVV10 is usually too narrow, so it needn't be nearer the real one than the gap without."], "caution": "Some of these results are doubtful; see the notes after them.", "values": {"formation_energy_eV_per_atom": -0.546, "energy_above_hull_meV_per_atom": 0, "cohesive_energy_eV_per_atom": 2.38, "band_gap_eV": 0.53, "gap_is_direct": false, "least_direct_gap_eV": 0.58, "density_g_per_cm3": 5.54, "volume_Å3_per_atom": 35.48, "magnetic_order": "none", "formation_energy_with_spin_orbit_eV_per_atom": -0.538, "band_gap_with_spin_orbit_eV": 0.0, "states_at_fermi_level_with_spin_orbit_per_eV_per_atom": null, "dimensions_of_bonding": 3, "is_polar": false, "nearest_neighbours_Å": {"In–Bi": 2.99, "Li–Bi": 3.04, "Rb–Bi": 3.72}, "neighbours": {"Rb": "5 Bi (2 at 3.72, 2 at 3.77 and 1 at 3.90 Å), 2 Li at 3.79 Å, 2 In at 3.83 Å and 4 Rb (2 at 4.44 and 2 at 4.49 Å) [1 more Bi at 4.54 Å]", "Li": "4 Bi at 3.04 Å, 2 In at 3.52 Å, 2 Li at 3.58 Å and 4 Rb at 3.79 Å", "In": "4 Bi at 2.99 Å, 2 Li at 3.52 Å, 2 In at 3.58 Å and 4 Rb at 3.83 Å", "Bi": "2 In at 2.99 Å, 2 Li at 3.04 Å and 5 Rb (2 at 3.72, 2 at 3.77 and 1 at 3.90 Å) [1 more Rb at 4.54 Å]"}, "lowest_mixture_of_other_formulas": [{"formula": "Rb3InBi2", "space_group": "Ibam", "share_of_atoms": 0.333, "formation_energy_eV_per_atom": -0.482, "structure_is_from": "Alexandria"}, {"formula": "RbInBi", "space_group": "C2/m", "share_of_atoms": 0.333, "formation_energy_eV_per_atom": -0.426, "structure_is_by_analogy": true}, {"formula": "Li3Bi", "space_group": "Fm-3m", "share_of_atoms": 0.222, "formation_energy_eV_per_atom": -0.62, "structure_is_from": "the Materials Project"}, {"formula": "RbBi", "space_group": "P2_1/c", "share_of_atoms": 0.111, "formation_energy_eV_per_atom": -0.483, "structure_is_from": "the Materials Project"}], "energy_above_that_mixture_meV_per_atom": -52}, "structure": {"cell": {"a": 7.048, "b": 16.881, "c": 7.156}, "sites": [["Rb", "8j", 0.2436, 0.1699, 0], ["Li", "4a", 0, 0, 0.25], ["In", "4b", 0.5, 0, 0.25], ["Bi", "8j", 0.2435, 0.4012, 0]], "relaxed_in": "r²SCAN+rVV10", "before_relaxation": {"source": "a calculated one from the Alexandria database", "space_group": "Ibam", "cell": {"a": 7.127, "b": 17.327, "c": 7.279}, "sites": [["Rb", "8j", 0.2457, 0.1693, 0], ["Li", "4a", 0, 0, 0.25], ["In", "4b", 0.5, 0, 0.25], ["Bi", "8j", 0.2448, 0.4019, 0]]}}, "notes_on_the_results": {"notes": ["The values with spin–orbit coupling rest on a further run, with no atom moved. All the others leave it out. Its states at the Fermi level have no value with spin–orbit coupling, since the mesh of k-points doesn't resolve so few.", "With a gap as narrow as this crystal's, r²SCAN+rVV10 can put the wrong valley lowest, as it does in Ge.", "The relaxed crystal is itself among the listed phases, one from Alexandria.", "No moments survive from a start with parallel spins.", "The band gap is indirect, from the zone-boundary point k = (0, 1, 0) to Γ. The least direct gap lies at Γ. Here k is in the reciprocal axes of the conventional cell.", "With spin–orbit coupling any gap is at most 0.04 eV."], "on_the_method": {"known_error": "On compounds with a large volume per atom in our tests, it missed measured formation enthalpies by 0.06 eV per atom and volumes by 1.7% on average. Its competing phases and elements may have used any of our builds. Put on one zero, their energies agreed within 0.13 meV per atom in nine of ten, but about one magnetic run in fifty ended in another state."}}, "run_times": {"relaxation_and_ground_state": ["The learned potential PET-MAD, first guess at the structure, which DFT may not use (12 atoms): 13 s on 4 vCPUs (AMD EPYC).", "r²SCAN+rVV10 single point, 2 runs (12 atoms): 13 s (32 k-points) and 20 s (24 k-points, spin-polarised) on 4 vCPUs (Intel Xeon).", "r²SCAN+rVV10 relaxation, 2 runs (12 atoms): 7 s (48 k-points, 6 steps) and 14 s (120 k-points, 2 steps) on 16 vCPUs.", "r²SCAN+rVV10 single point with band energies (12 atoms, 72 k-points, bands at 54 k-points): 5 s on 16 vCPUs (AMD EPYC).", "r²SCAN+rVV10 single point with band energies (12 atoms, 72 k-points, bands at 8 k-points): 17 s on 4 vCPUs (AMD EPYC).", "r²SCAN+rVV10+SOC single point with band energies (12 atoms, 32 k-points, bands at 10 k-points): 12 s on 16 vCPUs (Intel Xeon).", "r²SCAN+rVV10+SOC single point with density of states (12 atoms, 48 k-points, 384-point k-mesh for the density of states): 2.6 min on 16 vCPUs (Intel Xeon).", "Together these used 57 vCPU-minutes."]}}